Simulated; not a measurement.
{"formula": "Zn(H2SO4)2(HSO4)2", "space_group": "P2_1/c", "property": "band gap", "method": {"name": "HSE06, without phonons or spin–orbit coupling, but for the values that name the coupling", "program": "dft"}, "notes": ["Coordinates of k are in the reciprocal axes of the conventional cell."], "values": {"band_gap_eV": 7.75, "gap_type": "indirect", "valence_top_at": "zone-boundary point k = (0.5, 0.5, −0.5)", "conduction_bottom_at": "Γ", "least_direct_gap_eV": 7.88, "least_direct_gap_at": "Γ", "band_gap_with_spin_orbit_eV": 7.75}, "structure": {"cell": {"a": 4.983, "b": 15.278, "c": 7.689, "beta": 104.29}, "sites": [["Zn", "2a", 0, 0, 0], ["H", "4e", 0.1707, 0.2308, 0.7989], ["H", "4e", 0.2811, 0.5257, 0.0963], ["H", "4e", 0.4421, 0.7385, 0.8622], ["S", "4e", 0.1361, 0.6666, 0.2484], ["S", "4e", 0.4232, 0.0853, 0.7611], ["O", "4e", 0.0274, 0.1079, 0.1729], ["O", "4e", 0.0503, 0.2357, 0.3656], ["O", "4e", 0.2691, 0.0398, 0.5848], ["O", "4e", 0.2833, 0.5639, 0.7041], ["O", "4e", 0.2964, 0.6289, 0.135], ["O", "4e", 0.3023, 0.0596, 0.9068], ["O", "4e", 0.3236, 0.7162, 0.4056], ["O", "4e", 0.3726, 0.1787, 0.717]], "relaxed_in": "r²SCAN+rVV10", "starting_structure": "a calculated one from the Materials Project"}, "ground_state": {"method": "r²SCAN+rVV10", "program": "dft", "energy_above_hull_meV_per_atom": 0, "band_gap_eV": 6.3, "magnetic_order": "none"}, "notes_on_the_results": {"notes": ["Spin–orbit coupling doesn't change the gap in r²SCAN on this structure, and so is taken not to change HSE06's."], "on_the_method": {"known_error": "In our tests on 19 crystals other than halides to which it gave over 6 eV, HSE06 missed the measured gap, mostly an edge of absorption, by 0.65 eV on average, and was usually too narrow."}}, "run_times": {"this_property": ["HSE06 single point with band energies (54 atoms, 10 k-points, bands at 6 k-points): 33 s on 16 vCPUs (AMD EPYC).", "r²SCAN single point, 2 runs (54 atoms): 11 s (20 k-points) and 23 s (72 k-points) on 16 vCPUs (AMD EPYC).", "r²SCAN single point with band energies, 2 runs (54 atoms, 20 k-points): 12 s (bands at 11 k-points) and 20 s (bands at 41 k-points) on 16 vCPUs (AMD EPYC).", "r²SCAN+SOC single point with band energies (54 atoms, 20 k-points, with a search for the band edges over many further k-points): 39 s on 16 vCPUs (AMD EPYC).", "Together these used 37 vCPU-minutes.", "Of these, the runs added for a study of the band edges with spin–orbit coupling (methods run: r²SCAN, r²SCAN+SOC) used 28 vCPU-minutes.", "A calculation may also rest on runs that weren't added for it."]}}